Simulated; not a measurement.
{"formula": "GaAlAsP", "space_group": "R3m", "property": "Seebeck coefficient against doping and temperature", "of": {"carriers": "holes"}, "method": {"name": "Boltzmann equation at a constant relaxation time, on HSE06's bands with spin–orbit coupling, as our own script fitted them to its levels and r²SCAN's", "program": "The DFT code and BoltzTraP2 26.3.1", "known_error": "In our only tests with gaps over 1 eV in r²SCAN, on three oxides and TiCoSb, whose gaps reach 2.2 eV, it fell short of all 14 measured coefficients, typically by a third."}, "notes": ["BoltzTraP2 interpolated the bands from 436 k-points that symmetry leaves distinct, and misses further points near the edges by about 1 meV.", "Each mass is that of one parabolic band with as many holes and the same conductivity or Seebeck coefficient.", "The values without an axis are for grains of all orientations side by side.", "While one sign of carrier conducts, the coefficient depends on how the relaxation time changes with energy, and not on its length. The second set of values has scattering in proportion to the density of states, which in doped crystals missed measurements by more, nearly always falling short, and sometimes had the wrong sign.", "Doping only moves the Fermi level in the static crystal's bands, which is crude at 10²¹ per cm³. Phonon drag and polarons are left out, and whether the crystal can be so doped or so heated isn't calculated.", "The remaining notes are on the crystal's structure and ground state.", "The gap in r²SCAN is typically 20 to 30% too narrow, by our tests."], "values": {"net_doping_per_cm3": [1e+18, 1e+19, 1e+20, 1e+21], "seebeck_coefficient_microvolt_per_K": {"300 K": [455, 271, 130, 49], "600 K": [596, 400, 221, 90], "900 K": [670, 473, 283, 125]}, "seebeck_coefficient_with_scattering_by_density_of_states_microvolt_per_K": {"300 K": [338, 162, 65, 26], "600 K": [481, 288, 132, 50], "900 K": [565, 369, 191, 75]}, "seebeck_coefficient_by_axis_microvolt_per_K": {"a": {"300 K": [447, 264, 126, 47], "600 K": [588, 393, 215, 88], "900 K": [664, 466, 277, 122]}, "c": {"300 K": [495, 305, 144, 53], "600 K": [622, 425, 239, 96], "900 K": [690, 492, 299, 132]}}, "conductivity_over_relaxation_time_1e18_per_ohm_m_s": {"300 K": [0.055, 0.53, 4.9, 46], "600 K": [0.05, 0.49, 4.8, 46], "900 K": [0.047, 0.47, 4.7, 45]}, "conductivity_over_relaxation_time_by_axis_1e18_per_ohm_m_s": {"a": {"300 K": [0.069, 0.66, 5.8, 50], "600 K": [0.058, 0.57, 5.5, 49], "900 K": [0.054, 0.53, 5.2, 48]}, "c": {"300 K": [0.028, 0.29, 3.3, 38], "600 K": [0.033, 0.33, 3.4, 38], "900 K": [0.035, 0.35, 3.6, 38]}}, "fermi_level_below_the_valence_band_top_eV": {"300 K": [-0.06, 0.0, 0.1, 0.31], "600 K": [-0.2, -0.08, 0.06, 0.3], "900 K": [-0.37, -0.19, 0.0, 0.28]}, "conductivity_mass_in_electron_masses": {"300 K": [0.51, 0.53, 0.57, 0.61], "600 K": [0.57, 0.57, 0.59, 0.62], "900 K": [0.59, 0.59, 0.6, 0.63]}, "seebeck_mass_in_electron_masses": {"300 K": [0.74, 0.81, 1.1, 1.6], "600 K": [1.1, 1.1, 1.2, 1.6], "900 K": [1.3, 1.3, 1.4, 1.6]}, "highest_power_factor_over_relaxation_time_1e10_W_per_m_K2_s": {"300 K": 11, "600 K": 37, "900 K": 70}, "doping_at_that_power_factor_per_cm3": {"300 K": 1e+21, "600 K": 1e+21, "900 K": 1e+21}, "seebeck_coefficient_at_that_power_factor_microvolt_per_K": {"300 K": 49, "600 K": 92, "900 K": 125}, "with_a_coefficient_of_at_least_100_microvolt_per_K": {"highest_power_factor_over_relaxation_time_1e10_W_per_m_K2_s": {"300 K": 9.2, "600 K": 37}, "doping_at_that_power_factor_per_cm3": {"300 K": 2e+20, "600 K": 8e+20}, "seebeck_coefficient_at_that_power_factor_microvolt_per_K": {"300 K": 101, "600 K": 101}}, "gap_of_these_bands_eV": 2.0}, "structure": {"cell": {"a": 3.937, "c": 19.294}, "sites": [["Ga", "3a", 0, 0, 0], ["Al", "3a", 0, 0, 0.4957], ["As", "3a", 0, 0, 0.8729], ["P", "3a", 0, 0, 0.3728]], "relaxed_in": "r²SCAN", "starting_structure": "a calculated one from the Alexandria database"}, "ground_state": {"method": "r²SCAN", "program": "dft", "energy_above_hull_meV_per_atom": 32, "magnetic_order": "none"}, "notes_on_the_results": {"notes": ["The bands are r²SCAN's, corrected by a fit to HSE06's own levels at 58 k-points. Near the edges the fit misses a point that is left out of it by about 2 meV, on average.", "The bands have a gap of 2.00 eV, against a gap of 1.61 eV in r²SCAN with spin–orbit coupling.", "Within 0.3 eV of their top, the valence bands have maxima at Γ (one valley), at Γ (one valley, 0.05 eV lower) and at Γ (one valley, 0.26 eV lower).", "The highest power factor is sought among the dopings of 10¹⁷ to 10²¹ per cm³ that give the coefficient the carriers' own sign, and leave the Fermi level within 0.5 eV of the gap. At 300 and 900 K it is still rising at one of those limits. At 300 and 600 K its coefficient is under 100 μV/K in size, so the carriers' own conduction of heat would leave a poor thermoelectric."]}, "run_times": {"this_property": ["r²SCAN+SOC single point with band energies, 5 runs (4 atoms, 108 k-points): from 7 s (bands at 7 k-points) to 14 s (bands at 58 k-points) on 4 vCPUs, summing to 46 s.", "r²SCAN+SOC single point with band energies, 2 runs (4 atoms, 108 k-points): 9 s (bands at 196 k-points) and 12 s (bands at 199 k-points) on 16 vCPUs (AMD EPYC).", "Gaussian-process model of a hybrid's correction to the bands, 3 runs: 2 s each on 4 vCPUs (AMD EPYC), summing to 6 s.", "HSE06+SOC single point with band energies, 2 runs (4 atoms, 64 k-points, light settings): 51 s (bands at 20 k-points) and 55 s (bands at 28 k-points) on 16 vCPUs (AMD EPYC).", "BoltzTraP2, band interpolation and Boltzmann transport (4 atoms, 16 bands, 436 irreducible k-points): 38 s on 4 vCPUs (AMD EPYC).", "BoltzTraP2, band interpolation and search for valleys (4 atoms, 16 bands, 436 irreducible k-points): 35 s on 4 vCPUs (AMD EPYC).", "Together these used 42 vCPU-minutes."]}}